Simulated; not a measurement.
{"formula": "La3AgSiSe7", "space_group": "P6_3", "property": "point defect", "of": {"defect": "Mg on La's site"}, "method": {"name": "r²SCAN supercell at one k-point, searched from several starting structures in PBEsol, corrected for its size, and set against HSE06's band edges", "program": "VASP 6.6.1, with our DFT code for the band edges and the permittivity, and pydefect 0.10.1 for the correction", "known_error": "Twenty-four acceptors' levels were 0.26 eV from measured ones on average, and mostly too deep; formation energies were 0.5 eV off for Schottky and Frenkel pairs, nearly all in halides, and a like calculation of neutral oxygen vacancies was 0.8 eV off."}, "notes": ["Charges from +3 to −1 were calculated, in a supercell of 48 atoms whose images lie 10.9 Å apart. There, at one mean-value k-point, away from Γ, VASP relaxed 14 defect structures with PBEsol, and then, with r²SCAN, the best at each charge that the defect held. A relaxation stops, often at its first step in the second functional, once it is predicted to gain under 4 meV more in the first or 8 meV in the second, and that gain is counted. One that runs out of steps may have up to 50 meV left. The size correction (after Kumagai and Oba) uses a static permittivity of 15.5 to 16.1 by axis.", "The remaining notes are on the crystal's structure and ground state.", "r²SCAN puts Cu's and Ag's filled d levels too high, so such a compound's gap is typically 0.6 to 1.1 eV too narrow, and can close."], "caution": "Some of these results are doubtful; see the notes after them.", "values": {"host_band_gap_eV": 2.36, "stable_charges": [1, -1], "further_charges_may_be_stable": true, "transition_levels": [{"charges": "+1/-1", "above_valence_band_eV": 0.16, "below_conduction_band_eV": 2.2}], "formation_energy_with_fermi_level_at_valence_band_top_eV": {"+2": 1.98, "+1": 1.7, "-1": 2.02}, "formation_energy_with_fermi_level_in_mid_gap_eV": 0.84, "growth_for_these_energies": {"favours_the_defect": "most", "chemical_potentials_from_elements_at_0_K_eV": {"Mg": -2.98, "La": -6.08}, "in_equilibrium_with": ["solid AgSe₂ (structure by analogy)", "solid MgSe₂ from the Materials Project", "solid Ag₈SiSe₆ from Alexandria", "solid Mg₂SiSe₄ from the Materials Project"]}}, "structure": {"cell": {"a": 10.9, "c": 6.103}, "sites": [["Ag", "2a", 0, 0, 0], ["La", "6c", 0.1247, 0.3578, 0.4606], ["Si", "2b", "1/3", "2/3", 0.8696], ["Se", "2b", "1/3", "2/3", 0.2381], ["Se", "6c", 0.0916, 0.266, 0.9745], ["Se", "6c", 0.1125, 0.5884, 0.7249]], "relaxed_in": "r²SCAN", "starting_structure": "a measured one from the Crystallography Open Database"}, "ground_state": {"method": "r²SCAN", "program": "our DFT code", "energy_above_hull_meV_per_atom": 0, "magnetic_order": "none"}, "notes_on_the_results": {"notes": ["Aligned by the mean electrostatic potential, HSE06's valence-band top lies 0.27 eV below r²SCAN's, and its conduction-band bottom 0.13 eV above r²SCAN's, whose gap is 1.96 eV with the supercell's settings. Unless it is said below, a deep level stays put while those edges move, so its depth changes by that edge's shift.", "The level (+1/−1) is where those two charges cross, but the charge 0 may be stable between them, since the search for a trapped hole found only one that has at most a quarter of its orbital on any one atom, and whose depth this method can't give. Such a carrier can still be a small polaron that one atom shares with its neighbours. By r²SCAN or r²SCAN+rVV10, with the self-interaction taken out, most that we examined had over two thirds of their orbital on seven atoms. The charge of +1 may not be stable at all, since the state at a charge of 0 may lie lower.", "At a charge of −1, it has 5 Se at 2.66 to 2.96 Å and 1 Ag at 3.18 Å, where La had 8 Se at 3.05 to 3.27 Å and 1 Ag at 3.44 Å (of which 3 Se are now 3.67 to 3.98 Å away), and lies 0.8 Å off the site. At a charge of +1, it has 6 Se at 2.65 to 3.02 Å and 1 Ag at 3.52 Å, where La had 8 Se at 3.05 to 3.27 Å and 1 Ag at 3.44 Å (of which 2 Se are now 3.51 to 3.73 Å away), and lies 0.6 Å off the site, and 2 Se atoms have moved 0.7 to 0.9 Å towards the defect's site, and two Se have formed a bond of 2.44 Å.", "Much of the conduction-band bottom lies on La, whose 4f levels r²SCAN misplaces, so the defect's levels are less sure than usual.", "These further numbers aren't settled. At a charge of 0 the search for a trapped hole found one that is bound by 0.33 eV, but only 20% of it lies on its leading atom. The distortion that traps the hole costs 0.28 eV, so that its light would peak at 1.75 eV.", "With the Fermi level less than 0.34 eV below the conduction-band bottom its energy is below zero, so it would form until it had pushed the Fermi level back.", "At a charge of +2, where it isn't stable, the last carriers may be the band's own, which only so small a cell holds near the defect. This Mg has no valence electron left to give once the defect's charge is −1, so at +1 the further holes are on the host's atoms. Only the nearest neighbours are listed, so longer bonds may be left out.", "The remaining notes are on the crystal's structure and ground state.", "Its volume ends 8% larger than in the measured structure from which it began, which is beyond the usual error."]}, "run_times": {"this_property": ["Our DFT code, r²SCAN single point (24 atoms, 36 k-points): 45 s on 4 vCPUs (Intel Xeon).", "Our DFT code, HSE06 single point with band energies (24 atoms, 36 k-points, bands at 2 k-points): 6.8 min on 32 vCPUs (Intel Xeon).", "Our DFT code, r²SCAN single point with band energies (24 atoms, 45 k-points, bands at 4 k-points): 52 s on 4 vCPUs (Intel Xeon).", "Our DFT code, r²SCAN DFPT Γ-point phonons, permittivity and Born charges with their ground state (24 atoms, 45 k-points, further k-points of its own for the field's response): 3.1 min on 16 vCPUs (AMD EPYC).", "pydefect, finite-size charge corrections, 23 runs: 2 to 4 s each on 4 vCPUs (AMD EPYC), summing to 55 s.", "Its runs, timed or not, include those on the perfect crystal, and any on an element, but not those behind its hull of competing phases."]}}